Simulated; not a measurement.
{"material": "amorphous Ti₅₀Cu₅₀", "nominal_atomic_percent": {"Cu": 50, "Ti": 50}, "how_its_cells_were_made": "The learned potential PET-MAD-S 1.6 cooled 6 melts of about 100 atoms (starting temperature 1300 to 1700 K) at 10 to 14 K/ps, with its pressure corrected to DFT's, to 45% of their starting temperature, and then to 300 K in a few ps. VASP, in r²SCAN at one k-point, without spin, then relaxed each glass's atoms and volume at 0 K. So fast a quench leaves more disorder than a real glass has, and the composition may really crystallise or unmix.", "cell": "Number 1 of 5. One cell's values scatter about the glass's.", "atoms_in_the_cell": {"Cu": 50, "Ti": 50}, "structure": {"method": "A learned potential's quench, relaxed in r²SCAN by VASP.", "cubic_cell_side_angstrom": 11.293, "positions_angstrom": {"Cu": [[4.04, 3.84, 3.75], [7.54, 5.72, 9.25], [8.95, 10.9, 9.9], [11.14, 5.29, 6.12], [1.01, 9.27, 7.36], [9.73, 1.54, 8.77], [2.58, 1.32, 9.18], [4.27, 2.83, 8.23], [4.43, 2.27, 5.85], [3.78, 5.28, 8.56], [6.87, 1.08, 9.46], [8.03, 0.26, 7.47], [4.43, 7.45, 5.96], [10.76, 7.31, 7.38], [0.82, 2.74, 0.65], [0.26, 1.4, 7.26], [6.14, 4.76, 7.56], [1.88, 4.61, 4.82], [6.54, 2.45, 7.33], [8.2, 3.4, 8.63], [0.01, 3.06, 5.42], [7.91, 1.91, 3.57], [0.26, 8.4, 5.03], [8.29, 7.73, 7.6], [4.64, 11.01, 5.17], [2.37, 9.02, 11.2], [9.5, 7.02, 5.16], [0.47, 3.54, 2.97], [0.49, 0.79, 2.23], [10.69, 0.99, 11.12], [6.94, 9.78, 8.71], [9.88, 5.19, 1.9], [9.84, 7.16, 0.44], [10.32, 7.96, 2.69], [8.21, 8.83, 4.15], [8.53, 9.14, 1.56], [0.66, 2.61, 9.51], [9.84, 6.36, 9.43], [6.64, 0.97, 5.46], [1.04, 7.34, 1.26], [10.55, 3.65, 7.76], [7.27, 4.07, 2.61], [2.84, 10.23, 9.04], [9.86, 8.87, 9.16], [8.77, 11.23, 5.07], [2.64, 6.29, 10.78], [10.24, 1.61, 3.91], [4.49, 9.47, 7.3], [8.99, 0.34, 1.47], [8.47, 2.08, 10.84]], "Ti": [[0.69, 7.86, 9.8], [7.74, 8.0, 10.4], [2.53, 4.95, 1.98], [2.21, 2.12, 4.52], [10.8, 9.67, 0.44], [8.68, 5.24, 6.91], [5.1, 1.6, 3.41], [5.08, 8.75, 3.79], [1.95, 3.38, 7.23], [4.2, 4.92, 6.06], [3.01, 2.15, 1.68], [7.73, 5.09, 0.34], [2.94, 3.66, 10.48], [1.08, 5.33, 8.82], [5.18, 0.43, 7.77], [2.66, 9.31, 5.46], [6.77, 6.63, 5.38], [0.34, 10.92, 9.14], [0.28, 6.13, 3.63], [0.44, 5.15, 0.23], [9.99, 3.97, 10.25], [9.28, 4.37, 4.3], [9.67, 2.79, 1.67], [6.9, 10.69, 0.13], [2.6, 0.42, 6.86], [4.6, 1.24, 10.79], [8.03, 6.66, 2.8], [1.87, 6.71, 6.54], [6.77, 9.6, 6.09], [6.01, 3.58, 9.96], [5.86, 7.28, 8.04], [7.01, 10.79, 3.09], [6.17, 8.24, 1.33], [6.7, 1.94, 1.22], [2.69, 11.25, 3.31], [1.94, 0.12, 0.18], [6.68, 3.77, 5.07], [4.93, 9.13, 10.31], [10.23, 10.32, 3.28], [5.25, 6.31, 10.68], [4.54, 10.51, 1.47], [5.0, 4.05, 1.1], [3.71, 7.62, 1.51], [3.17, 7.74, 8.64], [5.32, 5.96, 3.14], [1.59, 9.18, 2.81], [8.97, 2.26, 6.2], [0.49, 11.21, 5.26], [9.77, 9.68, 6.7], [2.9, 6.83, 4.01]]}}, "density": {"method": "The volume that VASP's r²SCAN gave after the learned potential's quench.", "known_error": "Against 31 measured amorphous metals it was 3% high on average, and its root-mean-square error in a change was 9%.", "g_per_cm3": 6.42}, "resistivity": {"method": "Calculated by the Kubo–Greenwood formula, in r²SCAN without spin, by our plane-wave PAW DFT code, at 500 eV on a shifted 3×3×3 mesh. The formula's delta function is broadened to a half-width of 0.1 eV at 1/e of its height. The conductivity is averaged over the axes. The structure is VASP's relaxed one, with no thermal motion, so the temperature enters only by the Fermi function. Spin–orbit coupling, localisation beyond the cell, and a real sample's impurities, voids and surfaces are left out.", "known_error": "It narrowly missed our bar on 93 measured amorphous metals with under 40% of Mn, Fe and Co. It was about 10% low on average, and the root-mean-square error of the logarithm was 26% (32% among films), against 53% for one constant. By a split made afterwards, the 71 that are based on transition metals give 21% against 28%, with 83% of clearly different pairs in the right order, where our bar is 85%. All ten that measure over 300 µΩ cm came out at 0.4 to 0.7 of that. Only one of the 93 held nitrogen, and none was a boride or phosphide of an early transition metal.", "at_300_k_microohm_cm": 172.0, "at_other_broadenings_microohm_cm": {"0.05 eV": 169.0, "0.2 eV": 175.0, "0.4 eV": 172.0}, "notes_on_the_results": {"cautions": ["Among the checked alloys that were calculated at 100 to 200 µΩ cm, one constant did as well as this method (22%), so a small difference from another such alloy may not be real."]}}, "density_of_states": {"method": "Our sums over the same levels, in r²SCAN without spin, by our plane-wave PAW DFT code, each broadened by exp(−x²/s²) with s = 0.15 eV, and counting both spins.", "known_error": "It wasn't checked against measurements. A measured Sommerfeld coefficient is larger than the bare one, by the electrons' coupling to vibrations and spins.", "at_the_fermi_level_per_ev_and_atom": 0.98}, "run_times": ["r²SCAN ground state and Kubo–Greenwood sums in our DFT code (100 atoms): 321 s on 16 vCPUs (AMD EPYC)."]}